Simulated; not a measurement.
{"formula": "Sr4TeSe3", "space_group": "P2/c", "property": "refractive index and optical absorption", "method": {"name": "r²SCAN+rVV10 by independent particles, moved to HSE06's gap, without excitons, local fields, phonons or spin–orbit coupling", "program": "dft", "known_error": "In our tests on 54 crystals with direct gaps over 1.2 eV, it missed the refractive index measured below the gap by 3% on average, while Abbe numbers were about a quarter too high, and absorption near the edge was often only half the measured."}, "notes": ["If p, d or f levels of Te form a band edge, spin–orbit coupling mixes them, which can brighten a weak or forbidden transition, though not one that parity forbids, and can shrink the spread between polarisations.", "The onsets share the error of HSE06's gap. In our tests on 150 semiconductors to which it gave 1 to 4 eV, HSE06 missed the measured gap by 0.3 eV on average, and was up to about 1 eV too narrow in ionic ones.", "The remaining notes are on the crystal's structure and ground state.", "The gap in r²SCAN+rVV10 is typically 20 to 30% too narrow, by our tests.", "With spin–orbit coupling a gap in r²SCAN+rVV10 is usually too narrow, so it needn't be nearer the real one than the gap without."], "caution": "Some of these results are doubtful; see the notes after them.", "values": {"refractive_index_at_long_wavelengths": 2.22, "electronic_permittivity": 4.94, "refractive_index_at_589_nm": 2.35, "birefringence_at_long_wavelengths": 0.001, "birefringence_at_589_nm": 0.001, "abbe_number": 13, "onset_of_direct_absorption_at_1_per_μm_eV": 3.37, "onset_above_band_gap_eV": 0.59, "onset_of_direct_absorption_at_10_per_μm_eV": 3.6, "direct_absorption_at_589_nm_per_μm": 0, "efficiency_of_an_ideal_solar_cell_0.5_μm_thick_by_direct_absorption_percent": 1.9}, "structure": {"cell": {"a": 7.779, "b": 8.989, "c": 7.776, "beta": 109.5}, "sites": [["Sr", "4g", 0.2522, 0.1184, 0.0073], ["Sr", "4g", 0.2626, 0.3679, 0.4981], ["Te", "2e", 0, 0.6256, 0.25], ["Se", "2e", 0, 0.1233, 0.25], ["Se", "2f", 0.5, 0.3731, 0.25], ["Se", "2f", 0.5, 0.8769, 0.25]], "relaxed_in": "r²SCAN+rVV10", "starting_structure": "a calculated one from the Alexandria database"}, "ground_state": {"method": "r²SCAN+rVV10", "program": "dft", "energy_above_hull_meV_per_atom": 17, "magnetic_order": "none"}, "notes_on_the_results": {"notes": ["Every transition is moved up by 0.43 eV, which makes the least direct gap 2.78 eV, as in HSE06. That is also its band gap.", "The transition across r²SCAN+rVV10's least direct gap, at Γ, is forbidden or nearly so: its Kane energy 2|p|²/m is under 0.01 eV. The first transition at that point whose mean Kane energy is 1 eV or more lies 0.66 eV higher.", "Direct absorption that is under 1 per μm, but can still matter in a thick piece, begins at the least direct gap of 2.78 eV.", "Some polarisation reaches 1 per μm at 3.20 eV, and at 3.43 eV all of them do, a spread of 0.23 eV. The first polarisation lies at 27° from c and the last along b, 90° apart.", "Up to 10 eV, the mean ε₂, smoothed by 0.1 eV, has a peak of 7.7 at 6.5 eV.", "Sunlight (AM1.5G) offers 3.2 mA/cm² above the band gap of 2.78 eV, of which a film 500 nm thick on a mirror, with no reflection at its front, absorbs 0.8. With only the radiative loss of a perfect absorber with that gap, a film's efficiency would be 1.9%.", "Spin–orbit coupling, which is left out, narrows the least direct gap by 0.19 eV, and may move the onsets by as much. The Abbe number would be lower, with the edge so near to blue light."]}, "run_times": {"this_property": ["HSE06 single point with band energies (16 atoms, 20 k-points, bands at 4 k-points): 44 s on 16 vCPUs (AMD EPYC).", "r²SCAN+rVV10 single point with independent-particle optics (16 atoms, 40 k-points, 129 empty bands, k·p interpolation between the k-points): 40 min on 4 vCPUs (AMD EPYC).", "r²SCAN+rVV10 single point with independent-particle optics (16 atoms, 40 k-points, 1 k-point for the optics, 72 empty bands): 28 s on 16 vCPUs (AMD EPYC).", "Together these used 3.0 vCPU-hours."]}}